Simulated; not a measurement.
{"formula": "YbNi2Si2", "space_group": "I4/mmm", "property": "optical response and colour of a metal", "method": {"name": "r²SCAN", "program": "dft", "known_error": "In our tests on 21 metals, its reflectance near 633 nm missed the measured one by 4 percentage points in the median, but by 19 to 28 in copper, TiN and AuAl₂, and in an earlier test by 38 in VN."}, "notes": ["The spectrum is that of independent particles, without local fields or spin–orbit coupling. The free electrons' damping isn't calculated, but taken as 0.1 eV. The transitions between bands are smeared by 0.1 eV, and their lifetimes, which would smooth peaks and dips, are left out.", "A reflectance is a flat surface's at normal incidence, and the colour is that of its mirror reflection in daylight. They and ε are means over polarisations. The film is free-standing and has that mean ε, and the sunlight is AM1.5G. The sphere is far smaller than the wavelength, and a value for a range is a mean over photon energy.", "These are the figures of the magnetic order that is given, and can change much with that order. The plasma energy and colour can be far off if the moments are false. Correlation, which makes the electrons of a narrow f band heavier, is left out, so the real plasma energies are probably lower. r²SCAN misplaces the f levels of Yb, so the transitions from or to them are unreliable.", "The lowest plasmon is taken as the first energy at which ε₁ rises through zero with an ε₂ under 2, or under 5 if that zero is sharp. The strongest peak of energy loss can lie far higher. Over 8 eV ε₁ often grazes zero, so the plasmon can be many eV wide, and another zero could have counted. Its energy hasn't been tested against measurement.", "The remaining notes are on the crystal's structure and ground state.", "r²SCAN binds trivalent Yb too weakly, by about 0.6 eV for each Yb atom beyond its usual error, and divalent YbCl₂ by 0.4, in our tests against measurement. It also puts Yb's filled 4f levels too high, which narrows the gap of a compound of divalent Yb or closes it."], "caution": "The crystal's structure or ground state is in some doubt; see the notes after the results.", "values": {"unscreened_plasma_energy_of_free_electrons_eV": 4.0, "least_unscreened_plasma_energy_over_polarisations_eV": 3.58, "polarisation_of_plasmon_and_onset": "across c", "lowest_plasmon_eV": 17.26, "interband_onset_eV": null, "reflectance_percent": {"450 nm": 35, "550 nm": 46, "633 nm": 57, "650 nm": 61}, "permittivity_at_633_nm": {"ε1": -4.8, "ε2": 8.4}, "interband_ε2": {"0.5 eV": 89, "0.75 eV": 49, "1 eV": 32, "1.25 eV": 22, "1.5 eV": 15, "2 eV": 8.5, "3 eV": 8.2, "5 eV": 7.3}, "plasmonic_quality_−ε1/ε2_at_633_nm": 0.58, "colour_CIELAB": {"L*": 74, "a*": 4, "b*": 13, "C*": 14}, "sunlight_absorbed_by_an_opaque_piece_percent": 38, "daylight_through_a_10_nm_film_percent": 44, "width_of_hyperbolic_range_eV": 0.0, "absorption_of_a_small_sphere_in_water_um2_per_um3": {"400 to 700 nm": 27, "700 to 1350 nm": 5.3}, "mean_interband_ε2_from_800_to_2500_nm": 37}, "structure": {"cell": {"a": 3.922, "c": 9.527}, "sites": [["Yb", "2a", 0, 0, 0], ["Ni", "4d", 0, 0.5, 0.25], ["Si", "4e", 0, 0, 0.3721]], "relaxed_in": "r²SCAN", "starting_structure": "a calculated one from the Materials Project"}, "ground_state": {"method": "r²SCAN", "program": "dft", "energy_above_hull_meV_per_atom": 0, "magnetic_order": "antiferromagnetic", "kind_of_order_is_decided_in_this_method": false}, "notes_on_the_results": {"notes": ["The DFT code found the electrons' ground state again for the spectrum, with its own PAW datasets, at the structure that an earlier build had relaxed. Its warning of lost_moment is only that some moments ended smaller than they began. We checked that they keep the ground state's order, and roughly its sizes. The spectrum's ε₁ includes, at each photon energy, the part from the empty bands above those that are summed, and from the atoms' cores where their datasets allow that.", "The free electrons' plasma energy is 4.00 eV (4.2 across c and 3.6 along c). The plasmon is given for light polarised across c, where the crystal conducts best. That polarisation's ε₁ first rises through zero at 2.68 eV, but with an ε₂ of 7.8 that is too damped to count as a plasmon. The lowest zero that is sharp, or has little loss, is the plasmon at 17.26 eV.", "Up to 8 eV, the mean ε₂ of the transitions between bands has a local peak of 9.3 at 3.3 eV. For light polarised across c, the ε₂ of the transitions between bands is already over 1 at 0.3 eV, the lowest energy that is looked at, so no onset is given. A clear window, in which it stays under 1 just above the plasmon, is looked for only where the plasmon lies under 5 eV.", "At 633 nm, by axis, ε is −4.3 + 9.9i across c and −6.0 + 5.4i along c. Depending on the polarisation, it reflects 53% across c and 63% along c, a contrast of 10 points.", "The absorption of a small sphere of it in water has no strong, clear peak between 0.5 and 5 eV. The sphere's plasmon needs ε₁ near −3.5 and a small ε₂.", "From 6.83 eV to 7.54 eV, ε₁ is negative for one polarisation and positive for another, and that is the widest of several such stretches. But to count as hyperbolic it has to be larger in size than ε₂ in both, and no such range is 0.05 eV wide. Within that stretch it comes nearest at 7.20 eV, where ε is 0.80 + 6.5i across c and −1.8 + 7.5i along c.", "ε₁ only grazes zero at the plasmon of 17.26 eV, so a small change in ε₁ would remove that crossing. At energies just above the plasmon it stays under 0.02, and it turns negative again at 17.44 eV. Its widest positive stretch after that is from 17.58 eV to the spectrum's end, at 24.00 eV.", "The remaining notes are on the crystal's structure and ground state.", "The magnetic order is undecided, since the lowest states are too close to rank with confidence. DFT often gives a metal weak moments that the real one lacks, so this one's may not be real.", "Spin–orbit coupling takes the ground state's density of states at the Fermi level from 1.10 to 1.36 per eV per atom. So large a change may come from a sharp peak, and is then unreliable. The coupling's change in the states at the Fermi level is only rough, above all near a band's edge, since its tetrahedra aren't corrected for the bands' curvature.", "Spin–orbit coupling takes the ground state's largest spin moment from 0.32 to 0.16 μB."]}, "run_times": {"this_property": ["r²SCAN single point with independent-particle optics (10 atoms, 600 k-points, 76 empty bands, k·p interpolation between 300 of the k-points, spin-polarised): 3.1 min on 16 vCPUs (Intel Xeon)."]}}